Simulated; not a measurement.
{"formula": "CuNb2O6", "space_group": "C2", "property": "band gap and magnetic moments under pressure", "method": {"name": "r²SCAN, from cells of slightly less and more volume with the shape and atoms relaxed, at 0 K", "program": "dft", "known_error": "In our tests of r²SCAN on nine mostly stiff crystals without moments, the gap's dE/d ln V was on average 1.0 eV from the measured one and its dE/dP 7 meV per GPa, though a soft crystal's error per GPa can be many times that, and those tests say nothing of a magnet's slopes."}, "notes": ["The remaining notes are on the crystal's structure and ground state.", "r²SCAN can choose the wrong magnetic order, or give one to a crystal that really has none."], "caution": "Some of these results are doubtful; see the notes after them.", "values": {"gap_slope_with_pressure_meV_per_GPa": -7.0, "gap_slope_with_log_volume_eV": 1.3, "least_direct_gap_slope_with_log_volume_eV": null, "log_moment_slope_with_log_volume": 0.06, "hydrostatic_bulk_modulus_GPa": 187}, "structure": {"cell": {"a": 15.305, "b": 8.51, "c": 4.595, "beta": 90.81}, "sites": [["Cu", "2a", 0, 0, 0], ["Cu", "4c", 0.1674, 0.4926, 0.4935], ["Nb", "2a", 0, 0.6303, 0], ["Nb", "2b", 0, 0.2943, 0.5], ["Nb", "4c", 0.1476, 0.8462, 0.5092], ["Nb", "4c", 0.1845, 0.1816, 0.001], ["O", "4c", 0.0458, 0.4877, 0.7434], ["O", "4c", 0.0535, 0.8288, 0.7701], ["O", "4c", 0.0582, 0.1653, 0.7745], ["O", "4c", 0.1073, 0.6657, 0.2662], ["O", "4c", 0.1108, 0.3198, 0.2695], ["O", "4c", 0.1192, 0.0035, 0.2544], ["O", "4c", 0.2113, 0.0009, 0.7665], ["O", "4c", 0.2196, 0.6691, 0.734], ["O", "4c", 0.2266, 0.3305, 0.7352]], "relaxed_in": "r²SCAN", "starting_structure": "a calculated one from the Alexandria database"}, "ground_state": {"method": "r²SCAN", "program": "dft", "energy_above_hull_meV_per_atom": 32, "band_gap_eV": 0.65, "magnetic_order": "ferromagnetic", "kind_of_order_is_decided_in_this_method": false}, "notes_on_the_results": {"notes": ["Those differ slightly, which adds to the error of any difference between the runs, and can by itself fail a check.", "With 2% less and more volume (steps of 0.02 in ln V), and the shape and atoms relaxed, in the same magnetic order, the pressure changes by +3.96 and −3.53 GPa, which is a bulk modulus of 187 GPa. Each 1% of volume changes a by 0.45%, b by 0.28% and c by 0.27%, and the angles too.", "The r²SCAN gap changes by −24 meV when squeezed and by +28 meV when stretched, so dE/d ln V is 1.30 eV and dE/dP is −7.0 meV per GPa.", "The least direct gap changes by −15 meV when squeezed and by +23 meV when stretched. Those make no single slope. The squeezed side alone gives a dE/d ln V of 0.75 eV and the stretched side 1.17, and neither counts as a result.", "The integral of the spin density's size, which is 0.12 μB per atom, changes by −0.12% when squeezed and by +0.12% when stretched, so d ln m/d ln V is 0.06. The net moment doesn't change.", "Its elastic constants didn't settle whether the structure is mechanically stable, and these results are for it with its symmetry kept.", "The remaining notes are on the crystal's structure and ground state.", "The crystal's relaxation began in space group P321 with 27 atoms in the primitive cell, and didn't keep that symmetry.", "Another structure of this formula, a measured one (COD 1006090) in space group P2_1/c, lies 30 meV per atom below the crystal.", "Without a U, the gap in r²SCAN of a compound with moments on an open d shell can be several times too narrow."]}, "run_times": {"this_property": ["r²SCAN relaxation in a fixed cell, 6 runs (108 atoms, 40 k-points, spin-polarised): from 50 min (6 steps) to 3.1 h (9 steps) on 16 vCPUs, summing to 11 h.", "r²SCAN relaxation in a fixed cell (108 atoms, 40 k-points, spin-polarised, 7 steps): 15 min on 16 vCPUs (AMD EPYC).", "r²SCAN single point, 3 runs (27 atoms, spin-polarised): from 24 s to 53 s (both of those: 120 k-points) on 16 vCPUs, summing to 1.8 min.", "r²SCAN single point with band energies, 3 runs (27 atoms, spin-polarised): from 30 s (120 k-points, bands at 41 k-points) to 65 s (144 k-points, bands at 42 k-points) on 16 vCPUs, summing to 2.2 min.", "Together these used 181 vCPU-hours."]}}